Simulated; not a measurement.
{"property": "migration barrier, by several methods", "host": "BN", "host_structure": "zinc-blende", "defect": "interstitial Mg", "charge": 2, "unpaired_electrons": 0, "definition": "The highest point of the lowest path that was found on which the guest can travel without end in at least one direction, counted from the defect's lowest form (a form is a relaxed local minimum), at a fixed charge and spin. As for diffusion in equilibrium, the path needn't pass through that form, though a guest that starts there has to get out of it first. The guest may take a host atom's site while that atom stays beside it (within 3.3 Å for the lowest form, unless the path has a lower one, and about 4.7 Å on the way, or 0.3 Å more in the larger cell). It leaves out the energy to form the defect, and any trapping at others. That path is r²SCAN's, for travel in all three dimensions. Only this charge was tried. It needn't be the stable one at a given Fermi level.", "in_every_method": "The structures are r²SCAN's, in fixed supercells on the host's r²SCAN lattice, and the other methods' values are at those. A method shares the doubts of those that it builds on. There is no zero-point, thermal or spin–orbit term, and the two functionals have no added dispersion term. The values are for supercells with no spin polarisation, and a state with opposite moments on two parts of the defect can be lower. A charged cell has a uniform background, and no correction, which would nearly cancel in a barrier.", "check_against_measurements": "Only the two functionals were set against measurements of anything like this defect. The search can miss a lower form or path, which no later method would mend, and a measured barrier can include trapping or be along a harder direction.", "methods": [{"method": "r²SCAN", "program": "dft", "how": "Plane-wave PAW DFT, on the host's r²SCAN lattice, with the supercell fixed and all atoms free. Forms were relaxed from many starts and joined by climbing-image elastic bands, in r²SCAN at 420 eV, in 128 sites with one mean-value k-point. The search then went on from its low forms and hops in 432 sites with the Γ point. In all it took 78 relaxations and 52 bands in r²SCAN. r²SCAN's barrier is from single points on the deciding structures, at 520 eV with one mean-value k-point. Those runs were made earlier, and aren't among the times below.", "known_error": "It missed 10 loosely measured barriers of interstitials, most in nitrides, by 0.43 eV on average (at worst 1.15 too low).", "barrier_eV": 1.29}, {"method": "HSE06", "program": "dft", "how": "r²SCAN's value, plus the change from r²SCAN to HSE06 in self-consistent single points, in 128 sites at 520 eV with one mean-value k-point.", "known_error": "With its own structures it did about as well as r²SCAN on those.", "barrier_eV": 1.3}, {"method": "RPA+ on r²SCAN's orbitals", "program": "dft", "how": "r²SCAN's value, plus the change from r²SCAN to exact exchange with random-phase correlation and a local short-range correction, evaluated once on r²SCAN's orbitals. That is for the whole cell of 128 sites at 500 eV, without the cores' correlation, at the one k-point (½, ½, 0).", "known_error": "It wasn't checked on this sort of defect, and was no nearer than r²SCAN to other guests' measured barriers. Another k-point moved its change by up to 0.24 eV in a test with a small gap, and by 0.03 or less in four others.", "barrier_eV": 1.58, "each_run_with_its_scf": ["12.6 minutes on 32 vCPUs, with 22 GiB", "13.8 minutes on 32 vCPUs, with 21 GiB"]}, {"method": "RPA+ on HSE06's orbitals", "program": "dft", "how": "HSE06's value, plus the change from HSE06 to exact exchange with random-phase correlation and a local short-range correction, evaluated once on HSE06's orbitals. That is for the whole cell of 128 sites at 500 eV, without the cores' correlation, at the one k-point (½, ½, 0).", "known_error": "It wasn't checked on this sort of defect, and was no nearer than r²SCAN to other guests' measured barriers. Other k-points moved its change by up to 0.05 eV in five hops in Si and Ge.", "barrier_eV": 1.57, "each_run_with_its_scf": ["26.0 minutes on 32 vCPUs, with 27 GiB", "15.4 minutes on 32 vCPUs, with 27 GiB"]}, {"method": "CCSD(T) embedded in RPA+", "program": "dft", "how": "The value in RPA+ on HSE06's orbitals, plus the change when coupled cluster with singles, doubles and perturbative triples replaces it for 56 electrons on and around 1 Mg, 6 N and 4 B, in the same cell and at the same k-point. It keeps about 8 to 11 virtual natural orbitals for each occupied one, with an MP2 correction for more. The rest of the crystal stays in RPA+.", "known_error": "It wasn't checked on this sort of defect, and was no nearer than r²SCAN to other guests' measured barriers. A larger region or more virtual orbitals moved it by up to 0.03 eV in five simple closed-shell hops.", "barrier_eV": 1.46, "each_run_with_its_scf_and_rpa": ["37.2 minutes on 32 vCPUs, with 33 GiB", "37.2 minutes on 32 vCPUs, with 31 GiB"]}], "warnings_in_those_runs": {"correlation_precision": "With these settings, the correlated method runs partly below double precision."}, "structures": {"about": "r²SCAN's places in the smaller cell, in Å, of the atoms near the change, at the minimum and then at the saddle, where like atoms are paired by nearness. The saddle needn't lie beside the minimum, so the arrows needn't show a single hop, and an atom's periodic image may be nearer to the guest than the place that is shown. A star marks CCSD(T)'s region.", "unit_cell_ang": [[3.61, 0.0, 0.0], [0.0, 3.61, 0.0], [0.0, 0.0, 3.61]], "supercell_ang": [[0.0, 7.219, 7.219], [7.219, 0.0, 7.219], [7.219, 7.219, 0.0]], "atoms": ["Mg* 0.00 0.00 0.00 → 0.51 -0.50 -0.50", "N* 1.88 0.00 0.00 → 2.03 0.21 -0.04", "N* 0.00 0.00 -1.88 → -0.20 -0.05 -2.02", "N* 0.00 -1.88 0.00 → 0.03 -2.01 0.20", "B* -1.05 -1.05 -1.04 → -1.27 -0.77 -1.21", "B* 1.05 1.05 -1.04 → 1.23 1.28 -0.75", "B* 1.04 -1.04 1.05 → 0.76 -1.21 1.28", "B* -1.04 1.04 1.05 → -0.89 0.89 0.90", "N* 0.00 1.88 0.00 → 0.05 1.82 -0.01", "N* -1.88 0.00 0.00 → -1.82 -0.01 -0.04", "N* 0.00 0.00 1.88 → 0.01 -0.04 1.82", "N 1.81 -1.81 -1.80 → 1.75 -1.75 -1.75", "B 2.74 -0.92 -0.91 → 2.79 -0.84 -0.90", "B 0.92 -0.92 -2.74 → 0.84 -0.91 -2.78", "B 0.92 -2.74 -0.91 → 0.91 -2.78 -0.84", "B -0.92 0.92 -2.74 → -0.97 0.94 -2.79", "B -2.74 0.92 -0.91 → -2.75 0.94 -0.93", "B -0.92 2.74 -0.91 → -0.90 2.72 -0.92", "B 2.74 0.92 0.93 → 2.80 0.97 0.95", "B -0.92 -2.74 0.93 → -0.94 -2.79 0.98", "B 0.92 2.74 0.93 → 0.94 2.75 0.95", "B -2.74 -0.92 0.93 → -2.72 -0.93 0.91", "B -0.92 -0.92 2.75 → -0.94 -0.93 2.76", "B 0.92 0.92 2.75 → 0.93 0.91 2.73", "N 1.86 1.86 -1.86 → 1.86 1.88 -1.85", "N 1.86 -1.86 1.86 → 1.85 -1.86 1.88", "N -1.86 -1.86 -1.86 → -1.88 -1.85 -1.86", "N -1.81 1.81 -1.80 → -1.82 1.82 -1.81", "N -1.81 -1.81 1.81 → -1.82 -1.82 1.83", "N 1.81 1.81 1.81 → 1.82 1.83 1.83", "N -1.86 1.86 1.86 → -1.78 1.78 1.78"]}, "run_times": ["r²SCAN single point, in the DFT code, 2 runs (129 atoms): 7 to 10 s each on 16 vCPUs (AMD EPYC).", "HSE06 single point, in the DFT code, 2 runs (129 atoms): 20 to 29 s each on 16 vCPUs (AMD EPYC).", "RPA+ single point on r²SCAN's orbitals, in the DFT code, 2 runs (129 atoms): 758 to 827 s each on 32 vCPUs (AMD EPYC).", "RPA+ single point on HSE06's orbitals, in the DFT code, 2 runs (129 atoms): 928 to 1,559 s each on 32 vCPUs (AMD EPYC).", "CCSD(T) within RPA+ single point on HSE06's orbitals, in the DFT code, 2 runs (129 atoms): 2,232 to 2,235 s each on 32 vCPUs (AMD EPYC)."]}